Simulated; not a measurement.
{"formula": "Pd2InGa", "space_group": "P6_3/mmc", "property": "orbital make-up of the electronic states", "method": {"name": "r²SCAN, with Löwdin's projections of the states", "program": "our DFT code", "known_error": "In our tests on 61 crystals, our DFT code and VASP agreed within 0.05 eV on a centre and 1 point on a share nine times in ten, but another choice of orbitals often changes a share by 10 to 60% of itself, and typically moves a centre by 0.1 eV, or by 0.3 for an early metal's d and 0.7 for a metal's p."}, "notes": ["Our DFT code projects the states on free atoms' orbitals, made orthogonal by Löwdin's method, and our own script averages over energy, so counts and shares are approximate.", "A shell's centre is the mean energy of the middle 80% of its filled states, over all its element's atoms, and its marks are the means around their 10% and 90% points. Its count includes its share of the bonds, so a formally empty shell has one too.", "Energies are from the Fermi level, and states are counted down to −12 eV, or −17 for In 5s, In 5p, Ga 4s and Ga 4p. A shell may have gaps between its marks, so its centre is a mean and needn't be a level. Weight in a distant band can pull a mark far out, and the centre too.", "Densities of states are of both spins, and are converged to about 5%, except beside narrow peaks and in dips. Those at the Fermi level are averaged over about 0.1 eV, so beside a steep edge they take in its tail.", "The rest of the states lies in shells that aren't named, such as most elements' outer s, or in no orbital, as between the atoms. Most metals' empty p shells aren't projected on, so their neighbours' counts and shares take in part of that weight.", "These states are calculated without spin–orbit coupling, which would split In 5p."], "structure": {"cell": {"a": 4.174, "c": 9.096}, "sites": [["Pd", "4f", "1/3", "2/3", 0.5914], ["In", "2c", "1/3", "2/3", 0.25], ["Ga", "2a", 0, 0, 0]], "relaxed_in": "r²SCAN", "starting_structure": "a calculated one from the Alexandria database"}, "values": {"filled_shells": {"Pd 4d": {"electrons_per_atom": 9.3, "centre_eV": -3.33, "lower_mark_eV": -5.1, "upper_mark_eV": -1.8}, "In 5s": {"electrons_per_atom": 1.1, "centre_eV": -5.75, "lower_mark_eV": -8.2, "upper_mark_eV": -1.6}, "In 5p": {"electrons_per_atom": 1.9, "centre_eV": -3.17, "lower_mark_eV": -7.5, "upper_mark_eV": -0.5}, "Ga 4s": {"electrons_per_atom": 1.2, "centre_eV": -6.51, "lower_mark_eV": -8.9, "upper_mark_eV": -1.1}, "Ga 4p": {"electrons_per_atom": 1.9, "centre_eV": -3.92, "lower_mark_eV": -7.0, "upper_mark_eV": -0.7}}, "states_at_the_fermi_level_per_eV_per_atom": 0.25, "mean_states_per_eV_per_atom_in_ranges_from_the_fermi_level": {"−1.5 to 0 eV": 0.4, "−0.3 to 0 eV": 0.28, "0 to 0.3 eV": 0.24, "0 to 1.5 eV": 0.23}, "shares_at_the_fermi_level_percent": {"Pd 4d": 29, "In 5p": 28, "Ga 4p": 27, "Ga 4s": 6, "In 5s": 4, "the rest": 7}, "states_at_the_fermi_level_per_eV_per_atom_of_its_element": {"Pd 4d": 0.15, "In 5s": 0.036, "In 5p": 0.28, "Ga 4s": 0.06, "Ga 4p": 0.27}}, "ground_state": {"method": "r²SCAN", "program": "our DFT code", "energy_above_hull_meV_per_atom": 10, "magnetic_order": "none"}, "notes_on_the_results": {"notes": ["Within 1.5 eV of the Fermi level the density of states, per eV and atom and averaged over about 0.1 eV, is highest (0.52) at −1.20 eV. Within 1.5 eV of the Fermi level it is lowest (0.20) at +0.95 eV."]}, "run_times": {"this_property": ["Our DFT code, r²SCAN single point with density of states (8 atoms, 400 k-points, 2,592-point k-mesh for the density of states): 47 s on 4 vCPUs (AMD EPYC)."]}}